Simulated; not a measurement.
{"formula": "Be2SiO4", "space_group": "R-3", "property": "the elastic constants, and the bulk, shear and Young's moduli", "method": {"name": "small strains, starting from the crystal as relaxed in vdW-DF2", "program": "VASP 6.6.1", "run_in": "vdW-DF2", "as_run": ["VASP strained the relaxed crystal, in vdW-DF2."], "in_general": "The cell is strained slightly along each independent direction, its atoms are relaxed, and the elastic constants are read from the stresses, in the ground state's own method and magnetic order. The moduli are Hill's means for a dense polycrystal at 0 K. They say how a perfect crystal gives at first, and nothing of when it yields or breaks. Our DFT code, VASP or ABINIT gives the forces and stresses, and our own scripts fit the constants to them. Outside our DFT code they also relax the atoms, and they correct VASP's stress for its cutoff."}, "notes": ["VASP strained the relaxed crystal, in vdW-DF2."], "structure": {"cell": {"a": 12.661, "c": 8.393}, "sites": [["Be", "18f", 0.0152, 0.2097, 0.4156], ["Be", "18f", 0.0167, 0.2111, 0.0844], ["Si", "18f", 0.0152, 0.2107, 0.7499], ["O", "18f", -0.0003, 0.6667, 0.5834], ["O", "18f", 0.0859, 0.2082, 0.585], ["O", "18f", 0.0874, 0.2093, 0.2497], ["O", "18f", 0.0866, 0.2091, 0.9151]], "relaxed_in": "vdW-DF2", "starting_structure": "a measured one from the Crystallography Open Database"}, "values": {"bulk_modulus_in_GPa": 172, "shear_modulus_in_GPa": 99, "Young's_modulus_in_GPa": 248}, "notes_on_the_results": {"notes": ["Elastic constants in GPa (atoms relaxed under strains of about 1%, x along a and y in the plane of a and b): C₁₁ = 307, C₁₂ = 124, C₁₃ = 78.9, C₃₃ = 370, C₄₄ = 87.8, C₁₄ = 0.0, C₁₅ = 0.0.", "A polycrystal, by Hill's mean: bulk modulus 172 GPa, shear modulus 98.6 GPa, Young's modulus 248 GPa, Poisson's ratio 0.26."]}, "run_times": {"this_calculation": ["The learned potential PET-OMat, finite-difference Hessian to precondition DFT's relaxation, 5 runs (42 atoms): 14 to 22 s each on 4 vCPUs (AMD EPYC), summing to 98 s.", "VASP, vdW-DF2 relaxation in a fixed cell for the elastic constants, 5 runs (42 atoms, 4×4×4 k-mesh): from 4.3 min (3 steps) to 17 min (4 steps) on 32 vCPUs (AMD EPYC), summing to 69 min.", "Together these used 37 vCPU-hours."]}}